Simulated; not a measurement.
{"formula": "Bi2WO4(TeO3)2", "space_group": "C2/c", "property": "point defect", "of": {"defect": "F on O's site", "site": ["O", "8f", 0.2186, -0.0024, 0.4499]}, "method": {"name": "r²SCAN+rVV10 supercell at one k-point, searched from several starting structures in PBEsol, corrected for its size, and set against HSE06's band edges", "program": "VASP 6.6.1, with our DFT code for the band edges and the permittivity, and pydefect 0.10.1 for the correction"}, "notes": ["Only the nearest neighbours are listed, so longer bonds may be left out. In such a compound of Bi and W, HSE06's gap may be too wide as well as too narrow, and the levels' depths err with it. The edges' error also passes into the formation energies of charged states, and of those with a shallow or localised carrier.", "The remaining notes are on the crystal's structure and ground state.", "Without spin–orbit coupling, a wide gap in r²SCAN+rVV10 of an oxide of Bi is typically within about 10% of the measured edge of absorption.", "With spin–orbit coupling a gap in r²SCAN+rVV10 is usually too narrow, so it needn't be nearer the real one than the gap without."], "caution": "The crystal's structure or ground state is in some doubt; see the notes after the results.", "values": {"host_band_gap_eV": 3.9, "stable_charges": [1, -1], "transition_levels": [{"charges": "+1/-1", "above_valence_band_eV": 2.73, "below_conduction_band_eV": 1.17}], "formation_energy_with_fermi_level_at_valence_band_top_eV": {"+1": -1.74, "0": 1.33, "-1": 3.72}, "formation_energy_with_fermi_level_in_mid_gap_eV": 0.21, "growth_for_these_energies": {"favours_the_defect": "most", "chemical_potentials_from_elements_at_0_K_eV": {"F": -3.1, "O": -1.68}, "in_equilibrium_with": ["elemental Te", "solid TeO₂ from the Materials Project", "solid BiF₃ from the Materials Project", "solid Bi₂W₃O₁₀(TeO₃)₂ from the Materials Project"]}, "capture_of_a_carrier": {"charge_before": -1, "captures": "hole", "zero_phonon_line_eV": 2.4, "relaxation_energy_eV": 0.98, "mean_phonon_energy_meV": null, "huang_rhys_factor": null, "classical_barrier_to_nonradiative_capture_eV": null, "emission_peak_if_radiative_eV": 1.42, "emission_width_at_300_K_eV": 0.59}}, "structure": {"cell": {"a": 12.478, "b": 5.584, "c": 12.224, "beta": 91.19}, "sites": [["Bi", "8f", 0.0921, 0.2443, 0.0463], ["W", "4e", 0, 0.8142, 0.25], ["Te", "8f", 0.1928, 0.2682, 0.3581], ["O", "8f", 0.0021, 0.0961, 0.8998], ["O", "8f", 0.0761, 0.3942, 0.4383], ["O", "8f", 0.1101, 0.3849, 0.7409], ["O", "8f", 0.1156, 0.1096, 0.2453], ["O", "8f", 0.2186, -0.0024, 0.4499]], "relaxed_in": "r²SCAN+rVV10", "starting_structure": "a calculated one from the Materials Project"}, "ground_state": {"method": "r²SCAN+rVV10", "program": "our DFT code", "energy_above_hull_meV_per_atom": 0, "magnetic_order": "none"}, "notes_on_the_results": {"notes": ["Charges from +1 to −1 were calculated, in a supercell of 90 atoms whose images lie 10.4 Å apart. There, at one mean-value k-point, away from Γ, VASP relaxed 13 defect structures with PBEsol, and then, with r²SCAN+rVV10, the best at each charge that the defect held. A relaxation stops, often at its first step in the second functional, once it is predicted to gain under 4 meV more in the first or 8 meV in the second, and that gain is counted. One that runs out of steps may have up to 50 meV left. The size correction (after Kumagai and Oba) uses a static permittivity of 17 to 32 by axis. Of three sites it is on the one that is lowest at a charge of +1, by 0.19 and 0.20 eV in PBEsol. Its other charges were started only there, and on another site its levels may differ. Of the five sites that O has, only three were calculated.", "Aligned by the mean electrostatic potential, HSE06's valence-band top lies 0.50 eV below r²SCAN+rVV10's, and its conduction-band bottom 0.35 eV above r²SCAN+rVV10's, whose gap is 3.06 eV with the supercell's settings. These values leave out spin–orbit coupling, which narrows the ground state's gap by 0.27 eV. Unless it is said below, a deep level stays put while those edges move, so its depth changes by that edge's shift.", "The level (+1/−1) takes more than one electron at once (negative U), and there the charge 0 lies 0.33 eV higher.", "At a charge of +1, it has 1 Te at 2.18 Å and 1 Bi at 2.57 Å, where O had 1 Te at 1.90 Å and 1 Bi at 2.40 Å. At a charge of −1, it has 2 Bi at 2.37 to 2.42 Å, 5 O at 2.58 to 2.85 Å and 2 Te at 2.73 to 2.87 Å, where O had 1 Te at 1.90 Å, 1 Bi at 2.40 Å and 1 O at 2.81 Å, and lies 1.6 Å off the site.", "At a charge of −1 the defect can capture a hole from the valence-band top, which frees 2.40 eV. The atoms then rearrange, by 10.9 amu^½ Å in mass-weighted distance, and give 0.98 eV to phonons, so the emission peaks at 1.42 eV. Of that relaxation, 0.25 eV is the correction for the cell's size, mostly for the ions' polarisation beyond it. The motion and its forces are only those within the cell. An atom moves by 1.5 Å or more, so that distance is too long if a like site lies nearer. By the forces that set off that motion, the phonons' mean energy is 43 meV, and so the Huang–Rhys factor is 23. That makes the band 0.48 eV wide at half its height in the cold, and 0.59 eV at 300 K. The two states' parabolas cross 0.52 eV up, which is the classical barrier to capture without light. Any error in HSE06's gap passes into these energies. This capture is at the level (0/−1), 2.40 eV above the valence-band top and 1.51 eV below the conduction-band bottom. That isn't among the levels above, since the state at a charge of 0 misses being stable by 0.33 eV where it comes nearest. In that state, with one unpaired electron and 58% of the atoms' spin on one Te, it has 2 Bi at 2.29 to 2.52 Å, 2 Te at 2.69 Å and 2 O at 2.72 to 2.75 Å, where O had 2 Te at 1.90 to 2.89 Å, 1 Bi at 2.40 Å and 1 O at 2.94 Å, and lies 0.6 Å off the site. One pair of parabolas doesn't describe so long a move, so the phonons' energy, the Huang–Rhys factor and the barrier can't be trusted. In our tests in GaN, this method's emission peaks were 0.15 to 0.9 eV too low.", "F₂ and O₂ are taken as no richer than at 1000 K and 1 bar, and all else is at 0 K. With the Fermi level less than 1.74 eV above the valence-band top, or less than 0.18 eV below the conduction-band bottom, its energy is below zero, so it would form until it had pushed the Fermi level back.", "The remaining notes are on the crystal's structure and ground state.", "The ground state's band edges weren't searched for again with spin–orbit coupling, so its gap with that may be too wide."], "on_the_method": {"known_error": "Twenty donors' levels were 0.15 eV from measured ones on average, but the seven deeper than 0.1 eV were 0.4 off and the worst 1.4; formation energies were 0.5 eV off for Schottky and Frenkel pairs, nearly all in halides, and a like calculation of neutral oxygen vacancies was 0.8 eV off."}}, "run_times": {"this_property": ["Our DFT code, r²SCAN single point (30 atoms, 24 k-points): 17 s on 4 vCPUs (AMD EPYC).", "Our DFT code, r²SCAN single point (30 atoms, 108 k-points): 17 s on 16 vCPUs (AMD EPYC).", "Our DFT code, r²SCAN single point with band energies, 2 runs (30 atoms, 24 k-points): 10 s (bands at 44 k-points) and 10 s (bands at 12 k-points) on 16 vCPUs (AMD EPYC).", "Our DFT code, HSE06 single point with band energies (30 atoms, 24 k-points, bands at 1 k-point): 2.9 min on 16 vCPUs (AMD EPYC).", "Our DFT code, r²SCAN single point with band energies (30 atoms, 60 k-points, bands at 4 k-points): 19 s on 16 vCPUs (Intel Xeon).", "Our DFT code, r²SCAN DFPT Γ-point phonons, permittivity and Born charges with their ground state (30 atoms, 24 k-points, further k-points of its own for the field's response): 1.8 min on 16 vCPUs (Intel Xeon).", "pydefect, finite-size charge corrections, 13 runs: 2 to 3 s each on 4 vCPUs, summing to 27 s.", "Its runs, timed or not, include those on the perfect crystal, and any on an element, but not those behind its hull of competing phases."]}}